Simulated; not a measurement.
{"material": "amorphous La₆₀Ti₂₅Zr₁₀Ta₅ oxide", "nominal_atomic_percent": {"La": 22.02, "O": 63.3, "Ta": 1.83, "Ti": 9.17, "Zr": 3.67}, "how_its_cells_were_made": "The learned potential PET-MAD-S 1.6 cooled 6 melts of about 100 atoms (starting temperature 3500 to 4100 K) at 76 to 90 K/ps, with its pressure corrected to DFT's, to 45% of their starting temperature, and then to 300 K in a few ps. VASP, in r²SCAN+rVV10 without spin, then relaxed each glass's atoms and volume at 0 K. Springs kept the hot anions from pairing. So fast a quench leaves more disorder than a real glass has, and the composition may really crystallise or unmix.", "cell": "Number 4 of 6. One cell's values scatter about the glass's.", "atoms_in_the_cell": {"La": 23, "O": 65, "Ta": 1, "Ti": 10, "Zr": 4}, "structure": {"method": "A learned potential's quench, last relaxed in r²SCAN+rVV10 by our DFT code.", "cubic_cell_side_angstrom": 11.511, "positions_angstrom": {"La": [[4.07, 2.76, 4.5], [6.46, 8.35, 8.07], [1.42, 4.59, 6.09], [4.15, 2.24, 0.33], [8.12, 3.17, 10.79], [4.66, 5.45, 9.92], [7.54, 1.43, 4.11], [4.12, 10.11, 10.53], [6.26, 5.05, 1.77], [10.31, 5.92, 3.16], [8.92, 6.89, 10.85], [10.53, 10.61, 4.08], [2.46, 1.96, 8.53], [4.6, 10.64, 6.09], [2.07, 8.58, 3.9], [1.27, 7.29, 0.04], [7.49, 10.74, 0.91], [10.88, 7.85, 6.61], [10.2, 1.99, 7.38], [1.59, 11.39, 1.37], [7.47, 8.36, 4.04], [8.18, 5.1, 7.63], [10.53, 11.2, 10.25]], "O": [[3.6, 5.25, 4.78], [3.71, 0.98, 2.53], [7.85, 5.95, 3.37], [0.86, 5.3, 1.63], [0.36, 0.57, 8.46], [8.08, 2.91, 8.38], [8.88, 4.19, 5.22], [4.21, 9.4, 8.21], [11.02, 7.11, 9.7], [1.72, 3.48, 3.81], [1.69, 2.27, 0.75], [1.38, 6.32, 7.85], [3.48, 9.58, 1.34], [8.09, 1.84, 1.63], [2.78, 7.12, 2.06], [10.89, 3.26, 2.33], [8.96, 11.4, 8.52], [8.77, 8.79, 7.23], [0.71, 9.6, 5.5], [5.57, 1.32, 5.74], [0.4, 9.48, 2.51], [6.4, 3.78, 6.5], [0.93, 0.7, 3.53], [2.47, 0.02, 6.83], [1.13, 9.24, 8.08], [10.48, 11.14, 6.46], [6.54, 9.99, 10.03], [11.44, 2.68, 5.58], [3.08, 7.55, 10.03], [10.46, 5.62, 7.18], [8.06, 0.72, 10.66], [2.88, 0.44, 10.58], [10.47, 0.03, 1.23], [4.53, 6.6, 7.69], [6.34, 3.57, 3.73], [0.96, 6.25, 4.27], [10.52, 7.38, 1.18], [6.32, 11.33, 3.11], [5.15, 6.79, 0.52], [8.15, 1.31, 6.37], [5.78, 8.6, 5.78], [9.25, 9.38, 11.25], [7.08, 6.36, 9.31], [5.26, 0.03, 0.59], [3.9, 10.07, 3.92], [9.88, 1.37, 3.6], [6.82, 6.26, 5.86], [9.83, 7.74, 4.56], [0.98, 5.01, 10.55], [9.05, 9.53, 2.42], [3.1, 7.94, 5.94], [3.92, 4.14, 2.09], [0.52, 3.57, 8.25], [8.27, 10.5, 4.97], [3.01, 3.01, 6.53], [6.81, 10.65, 7.42], [6.07, 9.05, 1.88], [5.93, 3.83, 11.32], [10.38, 2.4, 11.43], [5.16, 7.07, 3.42], [0.44, 9.66, 11.44], [5.88, 1.28, 8.72], [9.69, 4.8, 9.62], [3.54, 3.51, 9.91], [8.43, 5.14, 0.68]], "Ta": [[11.42, 5.35, 8.94]], "Ti": [[8.59, 10.59, 6.77], [4.68, 10.96, 2.42], [0.25, 2.32, 3.85], [4.64, 7.92, 1.83], [7.33, 4.8, 4.75], [0.89, 10.75, 7.08], [7.16, 11.51, 9.21], [6.65, 2.12, 7.16], [10.45, 9.21, 1.23], [9.85, 1.71, 1.71]], "Zr": [[2.8, 7.89, 8.02], [0.42, 3.65, 0.48], [2.47, 5.26, 2.91], [4.74, 6.76, 5.6]]}}, "density": {"method": "The volume that VASP's r²SCAN+rVV10 gave after the learned potential's quench.", "known_error": "It was 4% from the measured density (root mean square) in 45 oxide glasses and dense films.", "g_per_cm3": 5.73}, "thermal_conductivity": {"method": "Calculated by the harmonic theory of Allen and Feldman, in r²SCAN+rVV10 without spin, by our plane-wave PAW DFT code. That relaxed the cell's atoms again at its volume, to 0.003 eV/Å, and found its force constants by perturbation theory, at 500 eV and Γ. They were interpolated to 4×4×4 wavevectors, with the long-ranged forces of the Born charges. A mode's diffusivity sums its couplings to the others by the heat flux, and we gave that sum's delta function a Gaussian's standard deviation of 0.94 meV, which is four spacings of the lower half of the modes. The modes have Bose–Einstein statistics, and the structure is frozen at every temperature. Anharmonicity, the long free paths of sound waves, any electrons' heat and a film's interfaces are left out.", "known_error": "It usually reads low, and it failed its check on films. For about 55 bulk oxide glasses at room temperature, it gave a median 0.8 of the measured value, and 0.65 to 1.1 for eight in ten. About a quarter of those were measured as diffusivities, which we multiplied by our own heat capacities. For 19 oxide and nitride films the median was 0.8 too, but that range was 0.5 to 1.6, and it predicted the changes between one laboratory's films no better than assuming none. In–Zn and In–Ga–Zn oxides read 0.45 to 0.75, and no oxide of Hf or Zr could be checked. Other temperatures are nearly unchecked, and the cold values can be much lower still, as Si₃N₄'s was at 100 K.", "at_300_k_w_per_m_k": 0.732, "along_x_y_and_z_at_300_k_w_per_m_k": [0.729, 0.713, 0.753], "by_temperature_w_per_m_k": {"100 K": 0.381, "150 K": 0.518, "200 K": 0.616, "250 K": 0.684, "300 K": 0.732, "400 K": 0.789, "500 K": 0.82, "600 K": 0.838}}, "dielectric_response": {"method": "Perturbation theory in r²SCAN+rVV10 by our DFT code, on a shifted 2×2×2 mesh, with the ions' part from the harmonic modes at Γ. One soft mode can dominate that part in a cell.", "known_error": "These weren't themselves checked against measurements. In 356 oxide cells both constants were a median 2% above those of a method in VASP, whose static constant erred by about 25% against measured oxides. That one was 1.6 to 1.8 times too high for five of nine films with much La or Zr, and only 0.4 to 0.6 of the four highest measured constants, those of Nb₂O₅, SrTa₂O₆, LaLuO₃ and a bismuth borate.", "electronic_dielectric_constant": 4.39, "static_dielectric_constant": 22.1, "mean_born_charges_e": {"La": 4.19, "O": -2.56, "Ta": 6.26, "Ti": 4.31, "Zr": 5.14}}, "run_times": ["r²SCAN+rVV10 relaxation, perturbation theory with a field and Allen–Feldman sums in our DFT code (103 atoms): 799 s on 16 vCPUs (Intel Xeon)."]}